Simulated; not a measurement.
{"formula": "BaSrSb", "space_group": "P4/nmm", "property": "orbital make-up of the electronic states", "method": {"name": "r²SCAN+rVV10, with Löwdin's projections of the states", "program": "our DFT code", "known_error": "In our tests on 61 crystals, our DFT code and VASP agreed within 0.05 eV on a centre and 1 point on a share nine times in ten, but another choice of orbitals often changes a share by 10 to 60% of itself, and typically moves a centre by 0.1 eV, or by 0.3 for an early metal's d and 0.7 for a metal's p."}, "notes": ["Our DFT code projects the states on free atoms' orbitals, made orthogonal by Löwdin's method, and our own script averages over energy, so counts and shares are approximate.", "A shell's centre is the mean energy of the middle 80% of its filled states, over all its element's atoms, and its marks are the means around their 10% and 90% points. Its count includes its share of the bonds, so a formally empty shell has one too.", "Energies are from the Fermi level, and states are counted down to −17 eV. A shell may have gaps between its marks, so its centre is a mean and needn't be a level. Weight in a distant band can pull a mark far out, and the centre too.", "Densities of states are of both spins, and are converged to about 5%, except beside narrow peaks and in dips. Those at the Fermi level are averaged over about 0.1 eV, so beside a steep edge they take in its tail.", "The rest of the states lies in shells that aren't named, such as most elements' outer s, or in no orbital, as between the atoms. Most metals' empty p shells aren't projected on, so their neighbours' counts and shares take in part of that weight.", "The empty d shells of Ba and Sr are projected on for the shares, and not for the counts.", "The d shells of Ba and Sr are wide enough to take in part of the neighbours' states, so their weight at the Fermi level can be too high.", "These states are calculated without spin–orbit coupling, which would split Ba 5p and Sb 5p."], "caution": "The crystal's structure or ground state is in some doubt; see the notes after the results.", "structure": {"origin_choice": 2, "cell": {"a": 5.062, "c": 9.386}, "sites": [["Ba", "2c", 0.25, 0.25, 0.356], ["Sr", "2a", 0.75, 0.25, 0], ["Sb", "2c", 0.25, 0.25, 0.7424]], "relaxed_in": "r²SCAN+rVV10", "starting_structure": "a calculated one from the Alexandria database"}, "values": {"filled_shells": {"Ba 5p": {"electrons_per_atom": 6.0, "centre_eV": -14.42, "lower_mark_eV": -14.6, "upper_mark_eV": -14.3}, "Sb 5s": {"electrons_per_atom": 1.8, "centre_eV": -8.92, "lower_mark_eV": -9.1, "upper_mark_eV": -8.5}, "Sb 5p": {"electrons_per_atom": 4.9, "centre_eV": -2.14, "lower_mark_eV": -2.9, "upper_mark_eV": -1.5}}, "states_at_the_fermi_level_per_eV_per_atom": 0.1, "mean_states_per_eV_per_atom_in_ranges_from_the_fermi_level": {"−1.5 to 0 eV": 0.26, "−0.3 to 0 eV": 0.27, "0 to 0.3 eV": 0.091, "0 to 1.5 eV": 0.75}, "shares_at_the_fermi_level_percent": {"Ba 5d": 30, "Sb 5p": 26, "Sr 4d": 20, "Sb 5s": 4, "the rest": 20}, "states_at_the_fermi_level_per_eV_per_atom_of_its_element": {"Ba 5d": 0.092, "Sr 4d": 0.062, "Sb 5s": 0.012, "Sb 5p": 0.079}}, "ground_state": {"method": "r²SCAN+rVV10", "program": "our DFT code", "energy_above_hull_meV_per_atom": 51, "magnetic_order": "antiferromagnetic", "kind_of_order_is_decided_in_this_method": false}, "notes_on_the_results": {"notes": ["Within 1.5 eV of the Fermi level the density of states, per eV and atom and averaged over about 0.1 eV, is highest (1.10) at +0.60 eV. Within 1.5 eV of the Fermi level it is lowest (0.006) at −1.00 eV.", "The remaining notes are on the crystal's structure and ground state.", "The crystal lies 51 meV per atom above another structure of this formula, one from our own calculations in space group I4/mmm.", "The magnetic order is undecided, since the lowest states are too close to rank with confidence. DFT often gives a metal weak moments that the real one lacks, so this one's may not be real.", "The ground state's bands, in r²SCAN+rVV10, touch or overlap only slightly, and that functional can close a real gap."]}, "run_times": {"this_property": ["Our DFT code, r²SCAN+rVV10 single point with density of states, 2 runs (12 atoms, 147 k-points, 676-point k-mesh for the density of states, spin-polarised): 46 to 48 s each on 16 vCPUs (AMD EPYC).", "Of these, the runs added for the analysis of the shells (methods run: r²SCAN+rVV10) used 13 vCPU-minutes.", "Of these, the runs added for the analysis of the Fermi level (methods run: r²SCAN+rVV10) used 12 vCPU-minutes.", "A calculation may also rest on runs that weren't added for it."]}}